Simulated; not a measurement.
{"formula": "Sr5Ti4MoO15", "space_group": "Cmmm", "property": "altermagnetism and spin splitting", "method": {"name": "r²SCAN+U (U = 1.4 eV on Ti and 2.7 eV on Mo)", "program": "dft", "known_error": "Its classing of a given order agreed with a second analysis for all 137 antiferromagnets in our tests, so it is as sure as the calculated order and structure."}, "notes": ["These values belong to the calculated collinear order, which may well not be the real one, and another order would have others.", "The remaining notes are on the crystal's structure and ground state.", "r²SCAN+U can choose the wrong magnetic order, or give one to a crystal that really has none."], "caution": "The crystal's structure or ground state is in some doubt; see the notes after the results.", "structure": {"cell": {"a": 5.567, "b": 27.889, "c": 3.911}, "sites": [["Sr", "2a", 0, 0, 0], ["Sr", "4i", 0, 0.2004, 0], ["Sr", "4i", 0, 0.3966, 0], ["Ti", "4j", 0, 0.1009, 0.5], ["Ti", "4j", 0, 0.2994, 0.5], ["Mo", "2c", 0.5, 0, 0.5], ["O", "2b", 0.5, 0, 0], ["O", "4f", 0.25, 0.25, 0.5], ["O", "4i", 0, 0.1016, 0], ["O", "4i", 0, 0.2996, 0], ["O", "8q", 0.2453, 0.0516, 0.5], ["O", "8q", 0.2489, 0.3491, 0.5]], "relaxed_in": "r²SCAN+U (U = 1.4 eV on Ti and 2.7 eV on Mo)", "starting_structure": "a guess, made by putting other elements into another crystal's structure, and relaxing or resizing it with learned potentials"}, "values": {"is_altermagnet": false, "largest_spin_moment_within_a_sphere_μB": 1.03}, "ground_state": {"method": "r²SCAN+U", "program": "dft", "energy_above_hull_meV_per_atom": 5, "magnetic_order": "antiferromagnetic"}, "notes_on_the_results": {"notes": ["In the calculated order, spins are parallel out to 3.91 Å, and opposed in all of the Mo–Mo pairs at 5.57 Å and in all at 6.80 Å. The real crystal's pattern can be another.", "It isn't an altermagnet, since a translation takes one spin's atoms to the other's, which makes the two spins' bands the same at every k-point. None of the orders that were searched is one.", "The remaining notes are on the crystal's structure and ground state.", "The ground state's Fermi level lies about 1.0 eV above a gap of about 0.8 eV, with 4 electrons between them for every 50 atoms.", "The crystal comes out as a metal with its U, which suits insulators: a U favours moments, and an order of charges or orbitals that would open a gap can be missed."]}}